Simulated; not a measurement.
{"formula": "C14H22O2", "space_group": "P2_1", "property": "spin–orbit splittings at the band edges", "method": {"name": "r²SCAN with spin–orbit coupling", "program": "dft", "known_error": "In our tests on 11 semiconductors with no atom heavier than tellurium, r²SCAN's split-off energies were typically 5% under the measured ones (in Carrier and Wei, arXiv:cond-mat/0403409), while its gaps are usually too narrow, and its spin splittings have had only one test against measurement (Sakano et al., arXiv:1205.3005)."}, "notes": ["The bands, and so the gap, were made self-consistent with spin–orbit coupling, with no atom moved.", "Coordinates of k are in the reciprocal axes of the conventional cell.", "The remaining notes are on the crystal's structure and ground state.", "In a crystal of molecules, the gap in r²SCAN+rVV10 was typically 35 to 45% narrower than by G₀W₀ in our tests."], "structure": {"cell": {"a": 9.482, "b": 6.288, "c": 9.881, "beta": 104.9}, "sites": [["C", "2a", 0.0252, 0, 0.2845], ["C", "2a", 0.0242, 0.9318, 0.8384], ["C", "2a", 0.1262, 0.6007, 0.7532], ["C", "2a", 0.1301, 0.338, 0.2102], ["C", "2a", 0.1352, 0.754, 0.876], ["C", "2a", 0.1445, 0.1698, 0.3259], ["C", "2a", 0.1579, 0.7122, 0.6264], ["C", "2a", 0.2446, 0.5132, 0.2577], ["C", "2a", 0.2534, 0.4504, 0.8168], ["C", "2a", 0.2971, 0.0732, 0.3606], ["C", "2a", 0.2973, 0.8078, 0.9263], ["C", "2a", 0.3746, 0.5991, 0.9026], ["C", "2a", 0.397, 0.4283, 0.3103], ["C", "2a", 0.4154, 0.2429, 0.4091], ["H", "2a", 0.0307, 0.0362, 0.9286], ["H", "2a", 0.0358, 0.8845, 0.3692], ["H", "2a", 0.0406, 0.9124, 0.193], ["H", "2a", 0.0473, 0.0326, 0.7561], ["H", "2a", 0.0859, 0.8474, 0.5917], ["H", "2a", 0.1064, 0.6584, 0.9584], ["H", "2a", 0.1329, 0.25, 0.4213], ["H", "2a", 0.1535, 0.2569, 0.1194], ["H", "2a", 0.1426, 0.5997, 0.5397], ["H", "2a", 0.2192, 0.5988, 0.3455], ["H", "2a", 0.2183, 0.3398, 0.8883], ["H", "2a", 0.243, 0.6293, 0.1752], ["H", "2a", 0.2697, 0.7715, 0.6496], ["H", "2a", 0.3078, 0.9547, 0.4436], ["H", "2a", 0.3144, -0.0094, 0.2684], ["H", "2a", 0.3245, 0.9367, 0.8634], ["H", "2a", 0.3287, 0.8599, 0.0356], ["H", "2a", 0.3708, 0.2343, 0.7489], ["H", "2a", 0.4052, 0.3062, 0.5099], ["H", "2a", 0.4317, 0.5251, 1.0014], ["H", "2a", 0.455, 0.6282, 0.8428], ["H", "2a", 0.4747, 0.6784, 0.5758], ["O", "2a", 0.2927, 0.333, 0.7094], ["O", "2a", 0.5004, 0.508, 0.2766]], "relaxed_in": "r²SCAN+rVV10", "starting_structure": "a measured one from the Crystallography Open Database"}, "values": {"r²SCAN_gap_without_the_coupling_eV": 4.17, "r²SCAN_gap_with_the_coupling_eV": 4.17, "valence_top_at": "near k = (0.5, 0.17, 0)", "conduction_bottom_at": "zone-boundary point k = (0, 0, 0.5)", "valence_spin_splitting_meV": 1, "conduction_spin_splitting_meV": 0, "conduction_spin_splitting_coefficient_α_eV_Å": "under 0.05"}, "ground_state": {"method": "r²SCAN+rVV10", "program": "dft", "energy_above_hull_meV_per_atom": 96, "magnetic_order": "none"}, "notes_on_the_results": {"notes": ["Without the coupling, neither edge is a threefold level that lies clear of the other bands, so no split-off energy is given.", "Spins at the valence edge: the band's two branches lie within 1 meV of each other. The edge lies 0.167 Å⁻¹ from the zone-boundary point k = (0.5, 0, 0), where time reversal makes them meet, and 1.7 meV higher than the band there. That is more than the splitting, so the edge has been moved by something else, and no linear coefficient describes it.", "Spins at the conduction edge: the band's two branches lie within 1 meV of each other. Near the zone-boundary point k = (0, 0, 0.5) they have no splitting that is linear in k, or one with a coefficient under 0.05 eV Å.", "The remaining notes are on the crystal's structure and ground state.", "Its volume ends 5% smaller than in the measured structure from which it began. The calculation leaves out thermal and zero-point expansion."]}, "run_times": {"this_property": ["r²SCAN single point, 2 runs (76 atoms): 15 s (18 k-points) and 40 s (60 k-points) on 16 vCPUs (Intel Xeon).", "r²SCAN single point with band energies, 2 runs (76 atoms, 18 k-points): 31 s (bands at 25 k-points) and 53 s (bands at 73 k-points) on 16 vCPUs (Intel Xeon).", "r²SCAN+SOC single point with band energies (76 atoms, 18 k-points, with a search for the band edges over many further k-points): 3.9 min on 16 vCPUs (Intel Xeon).", "Together these used 99 vCPU-minutes."]}}